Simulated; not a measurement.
{"formula": "Sc6PdIn5", "space_group": "Cmmm", "property": "relaxed structure and formation energy", "method": {"name": "r²SCAN", "program": "dft", "known_error": "On alloys and other crystals with few anions or none in our tests, it missed measured formation enthalpies by 0.05 eV per atom and volumes by 1.5% on average. Its competing phases and elements may have used any of our builds. Put on one zero, their energies agreed within 0.13 meV per atom in nine of ten, but about one magnetic run in fifty ended in another state."}, "notes": ["A learned potential took the relaxation's first steps, and DFT finished it. No distortion of lower symmetry was looked for, except any that an order of spins or orbitals brings, so the crystal may be unstable against one.", "The hull is built from a list of measured and predicted phases of these elements, in the same method. Most of those were relaxed by a learned potential and then loosely by DFT, which in a few left the potential's cell as it was.", "In our tests the cohesive energies of 22 transition metals missed by 0.4 eV per atom on average, and a compound carries its elements' errors in proportion.", "The states at the Fermi level are averaged over about 0.1 eV.", "A label such as Sc1 counts that element's sites, in the structure's order.", "The formation energy is relative to hcp Sc (ferromagnetic in r²SCAN, unlike the real metal; the moments lower that metal by about 40 meV per Sc atom), fcc Pd (ferromagnetic in r²SCAN, unlike the real metal; the moments lower that metal by about 10 meV per Pd atom) and tetragonal In.", "Our list of phases has no other structure of this formula, so none was compared."], "caution": "Some of these results are doubtful; see the notes after them.", "structure": {"cell": {"a": 4.528, "b": 13.628, "c": 8.36}, "sites": [["Sc", "4k", 0, 0, 0.2402], ["Sc", "8n", 0, 0.3352, 0.2433], ["Pd", "2b", 0.5, 0, 0], ["In", "2c", 0.5, 0, 0.5], ["In", "4i", 0, 0.1613, 0], ["In", "4j", 0, 0.1669, 0.5]], "relaxed_in": "r²SCAN", "before_relaxation": {"source": "a calculated one from the Alexandria database", "space_group": "Cmmm", "cell": {"a": 4.6, "b": 13.829, "c": 8.2}, "sites": [["Sc", "4k", 0, 0, 0.2395], ["Sc", "8n", 0, 0.3365, 0.2431], ["Pd", "2b", 0.5, 0, 0], ["In", "2c", 0.5, 0, 0.5], ["In", "4i", 0, 0.1633, 0], ["In", "4j", 0, 0.1672, 0.5]]}}, "values": {"formation_energy_eV_per_atom": -0.573, "energy_above_hull_meV_per_atom": 60, "cohesive_energy_eV_per_atom": 3.93, "band_gap_eV": 0.0, "states_at_fermi_level_per_eV_per_atom": 0.71, "unenhanced_sommerfeld_coefficient_mJ_per_K2_per_mol_of_atoms": 1.66, "density_g_per_cm3": 6.12, "volume_Å3_per_atom": 21.49, "magnetic_order": "antiferromagnetic", "kind_of_order_is_decided_in_this_method": false, "net_moment_μB_per_formula_unit": 0.0, "dimensions_of_bonding": 3, "is_polar": false, "nearest_neighbours_Å": {"Sc–In": 2.98, "Sc–Pd": 3.03}, "neighbours": {"Sc1": "6 In (2 at 2.98 and 4 at 3.14 Å), 2 Pd at 3.03 Å and 4 Sc at 3.19 Å [cuboctahedron]", "Sc2": "1 Pd at 3.03 Å, 7 In at 3.04 to 3.14 Å and 4 Sc (2 at 3.19 and 2 at 3.24 Å) [cuboctahedron]", "Pd": "8 Sc at 3.03 Å and 4 In at 3.16 Å [cuboctahedron]", "In1": "8 Sc (4 at 3.11 and 4 at 3.14 Å) and 4 In at 3.21 Å [cuboctahedron]", "In2": "8 Sc (2 at 2.98, 4 at 3.04 and 2 at 3.12 Å), 2 Pd at 3.16 Å and 2 In at 3.31 Å [cuboctahedron]", "In3": "8 Sc (4 at 3.12 and 4 at 3.14 Å) and 4 In (2 at 3.20 and 2 at 3.21 Å) [cuboctahedron]"}, "lowest_mixture_of_other_formulas": [{"formula": "Sc5Pd2In4", "space_group": "Pbam", "share_of_atoms": 0.458, "formation_energy_eV_per_atom": -0.746, "structure_is_by_analogy": true}, {"formula": "ScIn", "space_group": "P4/mmm", "share_of_atoms": 0.417, "formation_energy_eV_per_atom": -0.556, "structure_is_from": "the Materials Project"}, {"formula": "Sc2In", "space_group": "P6_3/mmc", "share_of_atoms": 0.125, "formation_energy_eV_per_atom": -0.477, "structure_is_from": "the Materials Project"}], "energy_above_that_mixture_meV_per_atom": 60}, "notes_on_the_results": {"notes": ["The magnetic order is undecided, since the lowest states are too close to rank with confidence. DFT often gives a metal weak moments that the real one lacks, so this one's may not be real."]}, "run_times": {"relaxation_and_ground_state": ["The learned potential PET-MAD, first guess at the structure, which DFT may not use (12 atoms): 13 s on 4 vCPUs (AMD EPYC).", "r²SCAN single point, 5 runs (12 atoms): from 14 s (144 k-points, light settings) to 60 s (144 k-points, spin-polarised, light settings) on 4 vCPUs (AMD EPYC), summing to 2.6 min.", "r²SCAN single point, 26 runs (spin-polarised): from 11 s (12 atoms, 160 k-points, light settings) to 75 s (24 atoms, 96 k-points, light settings) on 16 vCPUs (AMD EPYC), summing to 13 min.", "r²SCAN relaxation, 3 runs (12 atoms, spin-polarised, 5 steps): from 24 s (144 k-points) to 76 s (384 k-points) on 16 vCPUs (AMD EPYC), summing to 2.4 min.", "r²SCAN single point with band energies (12 atoms, 384 k-points, bands at 168 k-points, spin-polarised): 70 s on 16 vCPUs (AMD EPYC).", "Together these used 4.7 vCPU-hours."]}}